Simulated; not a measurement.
{"formula": "KPb2BiCl8", "space_group": "P2/m", "property": "refractive index and optical absorption", "method": {"name": "r²SCAN+rVV10 by independent particles, moved to HSE06's gap, without excitons, local fields, phonons or spin–orbit coupling", "program": "dft", "known_error": "In our tests on 54 crystals with direct gaps over 1.2 eV, it missed the refractive index measured below the gap by 3% on average, while Abbe numbers were about a quarter too high, and absorption near the edge was often only half the measured."}, "notes": ["The onsets share the error of HSE06's gap. In our tests on ten halides of Tl or Pb, HSE06 without spin–orbit coupling missed the measured gap by 0.3 eV on average, either way.", "If this is a halide perovskite, its gap with the coupling is far too narrow: in our tests by 0.5 eV with germanium, and in static cubic cells by 1.1 to 2.1 with tin and 1.5 with lead.", "Coordinates of k are in the reciprocal axes of the conventional cell.", "The remaining notes are on the crystal's structure and ground state.", "Without spin–orbit coupling, the gap in r²SCAN+rVV10 of a compound of Pb, Bi or Po can be far wider than the real one, as it is in PbTe and Bi₂Te₃.", "With spin–orbit coupling a gap in r²SCAN+rVV10 is usually too narrow, so it needn't be nearer the real one than the gap without."], "caution": "Some of these results are doubtful; see the notes after them.", "structure": {"cell": {"a": 6.539, "b": 8.767, "c": 6.617, "beta": 90.36}, "sites": [["K", "1a", 0, 0, 0], ["Pb", "2l", 0.5, 0.247, 0.5], ["Bi", "1b", 0, 0.5, 0], ["Cl", "2m", 0.2604, 0, 0.6249], ["Cl", "2n", 0.2309, 0.5, 0.6568], ["Cl", "4o", 0.2497, 0.2763, 0.1407]], "relaxed_in": "r²SCAN+rVV10", "starting_structure": "a calculated one from the Alexandria database"}, "values": {"refractive_index_at_long_wavelengths": 1.96, "electronic_permittivity": 3.85, "refractive_index_at_589_nm": 2.03, "refractive_index_at_589_nm_by_polarisation": {"at 32° from c": 2.0, "along b": 2.04, "at 32° from a": 2.06}, "birefringence_at_long_wavelengths": 0.049, "birefringence_at_589_nm": 0.058, "abbe_number": 18, "onset_of_direct_absorption_at_1_per_μm_eV": 4.12, "onset_above_band_gap_eV": 0.42, "onset_of_direct_absorption_at_10_per_μm_eV": 4.23, "direct_absorption_at_589_nm_per_μm": 0, "efficiency_of_an_ideal_solar_cell_0.5_μm_thick_by_direct_absorption_percent": 0.0}, "ground_state": {"method": "r²SCAN+rVV10", "program": "dft", "energy_above_hull_meV_per_atom": 65, "magnetic_order": "none"}, "notes_on_the_results": {"notes": ["Every transition is moved up by 0.52 eV, which makes the least direct gap 4.12 eV, as in HSE06. The band gap in HSE06 is 3.69 eV, and without phonons nothing is absorbed between the two.", "The transition across r²SCAN+rVV10's least direct gap, at the zone-boundary point k = (0.5, 0, 0), is allowed: its Kane energy 2|p|²/m is 1.98 eV, as a mean over polarisations.", "The polarisations' onsets lie close together: their spread, from where one reaches 1 per μm to where all do, is 0.06 eV.", "Up to 11 eV, the mean ε₂, smoothed by 0.1 eV, has a peak of 6.5 at 6.0 eV.", "Spin–orbit coupling, which is left out, narrows the least direct gap by 1.05 eV, and may move the onsets by as much. A solar cell's efficiency could be far from this one."]}, "run_times": {"this_property": ["HSE06 single point with band energies (12 atoms, 16 k-points, bands at 7 k-points): 28 s on 16 vCPUs (Intel Xeon).", "r²SCAN+rVV10 single point with independent-particle optics (12 atoms, 54 k-points, 120 bands, k·p interpolation between the k-points): 1.8 min on 4 vCPUs (Intel Xeon).", "r²SCAN+rVV10 single point with independent-particle optics (12 atoms, 54 k-points, 1 k-point for the optics, 32 empty bands): 53 s on 4 vCPUs (Intel Xeon).", "Together these used 18 vCPU-minutes."]}}